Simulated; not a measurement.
{"formula": "Cd3BeTe4", "space_group": "P-43m", "property": "point defect", "of": {"defect": "Al on Be's site"}, "method": {"name": "HSE06 supercell at one k-point, with the atoms held where r²SCAN+rVV10 left them after a search in PBEsol, and corrected for its size", "program": "VASP 6.6.1, with our DFT code for the band gap and the permittivities, and pydefect 0.10.1 for the correction"}, "notes": ["Charges from +1 to −1 were calculated, in a supercell of 48 atoms whose images lie 10.9 Å apart. There, at one mean-value k-point, away from Γ, VASP relaxed eleven defect structures with PBEsol, and then, with r²SCAN+rVV10, the best at each charge that the defect held. A relaxation stops, often at its first step in the second functional, once it is predicted to gain under 4 meV more in the first or 8 meV in the second, and that gain is counted. One that runs out of steps may have up to 50 meV left. The size correction (after Kumagai and Oba) uses a static permittivity of 10.2.", "Only the nearest neighbours are listed, so longer bonds may be left out.", "A shallow level's depth isn't the hybrid's own, since the model takes its mass and permittivity from the study in r²SCAN.", "The remaining notes are on the crystal's structure and ground state.", "The gap in r²SCAN+rVV10 is typically 20 to 30% too narrow, by our tests.", "With spin–orbit coupling a gap in r²SCAN+rVV10 is usually too narrow, so it needn't be nearer the real one than the gap without."], "values": {"host_band_gap_eV": 2.1, "stable_charges": [1, 0], "transition_levels": [{"charges": "+1/0", "above_valence_band_eV": 2.08, "below_conduction_band_eV": 0.02, "kind": "shallow donor"}]}, "structure": {"cell": {"a": 6.294}, "sites": [["Cd", "3c", 0, 0.5, 0.5], ["Be", "1a", 0, 0, 0], ["Te", "4e", 0.2278, 0.2278, 0.2278]], "relaxed_in": "r²SCAN+rVV10", "starting_structure": "a calculated one, made by putting other elements into a structure from the Materials Project or the Crystallography Open Database and relaxing it with the learned potential PET-OMat"}, "ground_state": {"method": "r²SCAN+rVV10", "program": "our DFT code", "energy_above_hull_meV_per_atom": 30, "magnetic_order": "none"}, "notes_on_the_results": {"notes": ["VASP then ran HSE06 on three of the defect's structures and on the perfect cell, with the atoms held. Those are the states that were stable in r²SCAN or might become so, and the hybrid hasn't tested any other charge. The valence-band top is the perfect cell's highest level, moved by r²SCAN's step from its k-point to the true top, and the gap of 2.1 eV is HSE06's by our DFT code. These values leave out spin–orbit coupling, which narrows the ground state's gap by 0.26 eV.", "As the Fermi level rises through the gap, the defect's charge goes from +1 to 0. (+1/0) is shallow: no deeper state of its electron was found, and a hydrogen-like model with a calculated band mass of 0.14 free-electron masses binds it by roughly 0.018 eV. No negative state was found to be stable in the gap (though the crossing (+1/−1) lies only 0.17 eV inside the conduction band).", "Counting from the valence-band top, the study from r²SCAN+rVV10's energies, in the same gap, has (+1/0) shallow, about 0.018 eV from the conduction-band bottom by a hydrogen-like model.", "At a charge of +1, it has 4 Te at 2.65 Å, where Be had 4 Te at 2.48 Å."], "on_the_method": {"known_error": "Twenty donors' levels were 0.13 eV from measured ones on average, but the eight deeper than 0.1 eV were 0.3 off and the worst 1.2."}}, "run_times": {"this_property": ["Our DFT code, r²SCAN single point, 2 runs (8 atoms): 6 s (54 k-points) and 12 s (256 k-points) on 4 vCPUs (AMD EPYC).", "Our DFT code, r²SCAN single point with band energies, 2 runs (8 atoms, 54 k-points): 6 s (bands at 8 k-points) and 7 s (bands at 19 k-points) on 4 vCPUs (AMD EPYC).", "Our DFT code, HSE06 single point with band energies (8 atoms, 54 k-points, bands at 2 k-points): 37 s on 16 vCPUs (AMD EPYC).", "Our DFT code, r²SCAN single point with band energies (8 atoms, 5×5×5 k-mesh, bands at 4 k-points): 9 s on 4 vCPUs (AMD EPYC).", "Our DFT code, r²SCAN DFPT Γ-point phonons, permittivity and Born charges with their ground state (8 atoms, 54 k-points, 6×6×6 k-mesh for the density and further k-points of its own for the field's response): 1.8 min on 4 vCPUs (AMD EPYC).", "pydefect, finite-size charge corrections, 15 runs: 2 to 3 s each on 4 vCPUs (AMD EPYC), summing to 42 s.", "Its runs, timed or not, include those on the perfect crystal, and the semilocal search for the defect's structures."]}}